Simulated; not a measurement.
{"formula": "Cs2AgBr2F2", "space_group": "Cmce", "property": "relaxed structure and formation energy", "method": {"name": "r²SCAN+rVV10", "program": "dft"}, "notes": ["A learned potential took the relaxation's first steps, and DFT finished it. No distortion of lower symmetry was looked for, except any that an order of spins or orbitals brings, so the crystal may be unstable against one.", "The hull is built from a list of measured and predicted phases of these elements, in the same method. Most of those were relaxed by a learned potential and then loosely by DFT, which in a few left the potential's cell as it was.", "In our tests the cohesive energies of 22 transition metals missed by 0.4 eV per atom on average, and a compound carries its elements' errors in proportion.", "The formation energy is relative to bcc Cs, fcc Ag, solid Br₂ and F₂ molecules.", "Our list of phases has no other structure of this formula, so none was compared.", "Its gap is called direct or indirect in the zone of the magnetic cell, which is twice as large as the crystal's primitive cell and folds its bands.", "Without a U, the gap in r²SCAN+rVV10 of a compound with moments on an open d shell can be several times too narrow.", "r²SCAN+rVV10 can choose the wrong magnetic order, or give one to a crystal that really has none."], "caution": "Some of these results are doubtful; see the notes after them.", "values": {"formation_energy_eV_per_atom": -1.847, "energy_above_hull_meV_per_atom": 24, "cohesive_energy_eV_per_atom": 3.2, "band_gap_eV": 0.75, "gap_is_direct": false, "least_direct_gap_eV": 0.79, "density_g_per_cm3": 4.81, "volume_Å3_per_atom": 28.17, "magnetic_order": "antiferromagnetic", "kind_of_order_is_decided_in_this_method": false, "net_moment_μB_per_formula_unit": 0.0, "dimensions_of_bonding": 3, "is_polar": false, "nearest_neighbours_Å": {"Ag–F": 2.11, "Ag–Br": 2.6, "Cs–F": 3.12}, "neighbours": {"Cs": "4 F at 3.12 Å and 5 Br (4 at 3.56 and 1 at 3.63 Å)", "Ag": "4 F (2 at 2.11 and 2 at 2.82 Å, the nearest two 180° apart) and 2 Br at 2.60 Å [AgF₂Br₂ square]", "Br": "1 Ag at 2.60 Å and 5 Cs (4 at 3.56 and 1 at 3.63 Å)", "F": "2 Ag at 2.11 and 2.82 Å (180° apart) and 4 Cs at 3.12 Å"}, "shortest_distances_of_other_pairs_Å": {"Cs–Cs": 3.77, "Cs–Ag": 3.96}, "lowest_mixture_of_other_formulas": [{"formula": "Cs2AgF4", "space_group": "Cmce", "share_of_atoms": 0.5, "formation_energy_eV_per_atom": -2.366, "structure_is_from": "the Materials Project"}, {"formula": "CsAgBr3", "space_group": "Pm-3m", "share_of_atoms": 0.357, "formation_energy_eV_per_atom": -1.103, "structure_is_from": "the Materials Project"}, {"formula": "CsBr", "space_group": "Pm-3m", "share_of_atoms": 0.143, "formation_energy_eV_per_atom": -2.06, "structure_is_from": "the Materials Project"}], "energy_above_that_mixture_meV_per_atom": 24}, "structure": {"cell": {"a": 16.226, "b": 6.972, "c": 6.972}, "sites": [["Cs", "8d", 0.3839, 0, 0], ["Ag", "4a", 0, 0, 0], ["Br", "8d", 0.1604, 0, 0], ["F", "8f", 0, 0.2142, 0.214]], "relaxed_in": "r²SCAN+rVV10", "before_relaxation": {"source": "a calculated one, made by putting other elements into a structure from the Materials Project or the Crystallography Open Database and relaxing it with the learned potential PET-OMat", "space_group": "Cmce", "cell": {"a": 16.717, "b": 7.249, "c": 7.25}, "sites": [["Cs", "8d", 0.3828, 0, 0], ["Ag", "4a", 0, 0, 0], ["Br", "8d", 0.1563, 0, 0], ["F", "8f", 0, 0.2079, 0.2085]]}}, "notes_on_the_results": {"notes": ["Through its 2 Br and 4 F, Ag shares corners with 4 Ag (Ag–F–Ag 180°). That count leaves out Cs.", "The magnetic order is undecided, since the lowest states are too close to rank with confidence.", "The gap depends on the order: in r²SCAN+rVV10 and on the same k-points, another state, with a net moment of 1.0 μB per formula unit, has a gap that is 0.06 eV narrower."], "on_the_method": {"known_error": "On compounds with a large volume per atom in our tests, it missed measured formation enthalpies by 0.06 eV per atom and volumes by 1.7% on average. Its competing phases and elements may have used any of our builds. Put on one zero, their energies agreed within 0.13 meV per atom in nine of ten, but about one magnetic run in fifty ended in another state."}}, "run_times": {"relaxation_and_ground_state": ["The learned potential PET-MAD, first guess at the structure, which DFT may not use (14 atoms): 15 s on 4 vCPUs (AMD EPYC).", "r²SCAN+rVV10 single point, 2 runs (14 atoms): 17 s (75 k-points, light settings) and 54 s (36 k-points, spin-polarised) on 4 vCPUs (Intel Xeon).", "r²SCAN+rVV10 single point, 16 runs (spin-polarised): from 8 s (14 atoms, 90 k-points, light settings) to 41 s (28 atoms, 36 k-points, light settings) on 16 vCPUs, summing to 5.5 min.", "r²SCAN+rVV10 relaxation (14 atoms, 48 k-points, spin-polarised, 5 steps): 19 s on 16 vCPUs (Intel Xeon).", "r²SCAN+rVV10 single point with band energies, 3 runs (28 atoms, 60 k-points, spin-polarised): from 49 s (bands at 23 k-points) to 1.7 min (bands at 71 k-points) on 16 vCPUs (Intel Xeon), summing to 3.7 min.", "Together these used 2.6 vCPU-hours."]}}